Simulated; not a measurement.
{"molecule": "SiMe3(O2CH)", "what": "The cross section and rate for the ionisation of (formato)trimethylsilane by electrons, with its polarisability, in the gas", "formula": "C4H10O2Si", "ligands": {"Me": "methyl", "O2CH": "formato"}, "about": "Each species is calculated as one molecule in vacuum, in its lowest form found. Molecules are chosen to fill series, and some have never been made.", "series": ["The ions of MMe3(O2CH), in the gas", "The ions of Si(O2CH)X3, in the gas", "The ions of SiMe3X, in the gas"], "method": {"structure": "The lowest form found of the neutral, a singlet, from starts that the learned potential OrbMol-v2 proposed. It was relaxed in ωB97X-D3(BJ), in PySCF.", "cross_section": "The binary-encounter-Bethe (BEB) model of Kim and Rudd (Phys. Rev. A 50, 3954), a formula with no fitted constant, on the binding and kinetic energies of Hartree–Fock orbitals from PySCF 2.15.1. Those are in def2-TZVP. The level with the largest share (80%) of the orbital that ωB97X-D3(BJ)'s ion lacks is moved to ωB97M-V's vertical ionisation energy, as is any that lies above that, and the others keep Hartree–Fock's energies, which are often too deep. The rates depend strongly on those levels, so they're rougher than the peak. It's the total over all the ions that a collision gives, but leaves out excitation followed by autoionisation. Orbitals of like energies are listed together. Atoms beyond Ne have that basis uncontracted, and SBKJC core potentials, after Huo and Kim (Chem. Phys. Lett. 319, 576). Ionisation from those cores is left out.", "on_G₀W₀'s_levels": "The same sum, on ωB97X-D3(BJ)'s orbitals in that basis, with their binding energies from PySCF's G₀W₀ (density-fitted, by analytic continuation), and with no level moved. Each estimates a band of the photoelectron spectrum, without spin–orbit coupling, though beyond about 20 eV a real band often breaks up into satellites. Levels that DFT puts deeper than 40 eV only keep DFT's energies, and are marked so. A level's make-up is Löwdin's, in the free atoms' orbitals.", "dipole_and_polarisability": "ωB97M-V without its VV10 term, in PySCF, with all electrons in x2c-TZVPPall and diffuse functions. The polarisability is the electronic part alone, from the dipole in small static fields."}, "checks_against_measurements": ["On 13 measured peak cross sections of main-group molecules (etchants, CO2 and halides of Si, Ga, Ge and Sn), BEB on Hartree–Fock's levels is off by a mean of 1.54 Å² (20.6%), and it misses the limits that were set beforehand (20% in values, 50% in their differences, and 85% of those with the right sign). Its mean signed error is -9.8%, and its largest is 3.71 Å². Its differences between related molecules are 38% off, and 10 of the 11 that are clearly not zero have the right sign. On those 13, BEB on G₀W₀'s levels is off by 22.7%, and misses the limits too. On 7 more (alcohols, oxides of nitrogen and C2H2), which are too few to judge, the two are off by 12.5% and 20.6%, or 16.1% and 19.5% with a rough value for SiMe4.", "The rates, and the cross sections away from the peak, aren't checked.", "On 240 measured photoelectron bands up to 20 eV, of 50 small closed-shell molecules with no metal (matched in order), G₀W₀ is off by a mean of 0.24 eV (1.6%) and at most 1.0 eV, which passes the limit of 3% that was set beforehand. On 58 measured first bands of closed shells, many with heavy atoms, G₀W₀ is off by a mean of 0.15 eV (1.3%) and at most 0.5 eV, which passes the limit of 3% that was set beforehand. Radicals' aren't checked.", "On 16 measured polarisabilities (of hydrides, halides, three metallocenes and OsO4), ωB97M-V is off by a mean of 0.31 Å³ (3.6%), which passes the limit of 6% that was set beforehand, as do its trends. It had no case like this one, so this counts as unchecked."], "vertical_ionisation_energy_eV": {"ωB97M-V": 10.6, "PBE0-D3(BJ)": 10.15, "r²SCAN-D4": 9.8, "B2GP-PLYP-D3(BJ)": 10.71, "CCSD(T)": 10.75}, "Hartree–Fock_orbitals_[binding_eV,kinetic_eV,electrons]": [[11.9, 33.4, 4], [12.5, 57.9, 2, "moved to the ionisation energy"], [13.2, 53.8, 2], [14.2, 48.6, 2], [14.6, 27.2, 4], [14.8, 27.1, 2], [15.4, 25.5, 4], [15.6, 28.2, 2], [16.6, 34.9, 2], [17.2, 45.9, 2], [18.9, 61.2, 2], [19.6, 44.3, 2], [23.5, 49.4, 2], [25.3, 33.0, 4], [26.6, 29.1, 2], [36.8, 76.6, 2], [39.4, 68.5, 2], [306.1, 435.9, 8], [559.7, 794.4, 4]], "BEB_cross_section_Å²": {"12 eV": 0.131, "15 eV": 1.06, "20 eV": 4.34, "30 eV": 9.61, "50 eV": 14.3, "70 eV": 15.6, "100 eV": 15.5, "200 eV": 12.6, "500 eV": 7.5, "1000 eV": 4.58}, "its_peak": {"eV": 80, "Å²": 15.7}, "BEB_rate_coefficient_for_Maxwellian_electrons_m³_per_s": {"kT = 2 eV": {"value": 1.7e-16, "with_the_methods'_highest_and_lowest_ionisation_energies": [1.7e-16, 2.1e-16]}, "kT = 3 eV": {"value": 1.8e-15, "with_the_methods'_highest_and_lowest_ionisation_energies": [1.8e-15, 2e-15]}, "kT = 5 eV": {"value": 1.5e-14, "with_the_methods'_highest_and_lowest_ionisation_energies": [1.5e-14, 1.6e-14]}, "kT = 10 eV": {"value": 9.3e-14, "with_the_methods'_highest_and_lowest_ionisation_energies": [9.2e-14, 9.5e-14]}}, "on_G₀W₀'s_levels": {"G₀W₀_levels_[binding_eV,kinetic_eV,electrons,make-up]": [[10.9, 61.4, 2, "80% O 2p"], [11.0, 39.4, 2, "55% C 2p, 25% O 2p"], [11.3, 34.2, 2, "61% C 2p"], [12.2, 52.6, 2, "68% O 2p, 20% C 2p"], [12.8, 53.1, 2, "61% O 2p, 21% C 2p"], [13.9, 28.0, 4, "58% C 2p, 38% H 1s"], [14.1, 27.8, 2, "58% C 2p, 36% H 1s"], [14.6, 28.0, 4, "55% C 2p, 31% H 1s"], [14.7, 25.4, 2, "59% C 2p, 32% H 1s"], [15.3, 34.7, 2, "45% C 2p, 20% O 2p"], [15.6, 44.4, 2, "57% O 2p, 35% C 2p"], [16.6, 59.3, 2, "59% O 2p"], [17.8, 42.5, 2, "38% O 2p, 36% C 2p"], [21.0, 49.2, 2, "35% O 2p, 20% C 2s"], [22.4, 33.9, 4, "52% C 2s, 36% H 1s"], [23.4, 29.3, 2, "46% C 2s, 30% H 1s"], [31.2, 77.8, 2, "66% O 2s, 26% C 2p"], [33.6, 68.8, 2, "57% O 2s, 23% C 2s"], [280.1, 435.5, 8, "99% C 1s", "DFT's"], [523.2, 793.8, 4, "100% O 1s", "DFT's"]], "BEB_cross_section_Å²": {"12 eV": 0.226, "15 eV": 1.56, "20 eV": 5.44, "30 eV": 11.3, "50 eV": 16.3, "70 eV": 17.5, "100 eV": 17.2, "200 eV": 13.8, "500 eV": 8.21, "1000 eV": 4.99}, "its_peak": {"eV": 78, "Å²": 17.6}, "BEB_rate_coefficient_for_Maxwellian_electrons_m³_per_s": {"kT = 2 eV": 2.3e-16, "kT = 3 eV": 2.4e-15, "kT = 5 eV": 1.9e-14, "kT = 10 eV": 1.1e-13}, "agreement": "Its first level, at 10.94 eV, is 3% above ωB97M-V's vertical ionisation energy. Its peak is 12% above that on Hartree–Fock's levels, and its rate at kT = 3 eV is 31% above theirs."}, "in_ωB97M-V": {"dipole_moment_D": 1.99, "mean_polarisability_Å³": 12.0}, "atoms_in_ωB97X-D3(BJ)_Å": "Si 0.000 0.000 0.000; C -0.925 -1.326 0.917; H -1.883 -1.554 0.424; H -1.146 -0.990 1.944; H -0.333 -2.250 0.974; C -1.004 1.558 -0.142; H -1.204 1.980 0.857; H -0.473 2.321 -0.732; H -1.973 1.363 -0.628; C 1.675 0.334 0.734; H 1.566 0.736 1.755; H 2.228 1.076 0.137; H 2.272 -0.588 0.786; O 1.398 -2.327 -1.214; C 0.862 -1.568 -1.982; O 0.188 -0.474 -1.638; H 0.875 -1.705 -3.083", "run_times": ["ωB97X-D3(BJ) relaxations of a neutral species, with its vibrations, and its single points in four functionals and with spin–orbit coupling, and its ions at that structure, its Hartree–Fock orbitals and its dipole in small fields, in PySCF (17 atoms): 550 s on 8 vCPUs (AMD EPYC).", "ωB97X-D3(BJ) single points of a neutral and its cation, with the neutral's Hartree–Fock orbitals and G0W0 levels, in PySCF (17 atoms): 95 s on 8 vCPUs (Intel Xeon)."]}